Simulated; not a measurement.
{"formula": "Sr3SbAs2", "space_group": "P-62m", "property": "refractive index and optical absorption", "method": {"name": "r²SCAN+rVV10 by independent particles, moved to HSE06's gap, without excitons, local fields, phonons or spin–orbit coupling", "program": "dft", "known_error": "In our tests on 54 crystals with direct gaps over 1.2 eV, it missed the refractive index measured below the gap by 3% on average, while Abbe numbers were about a quarter too high, and absorption near the edge was often only half the measured."}, "notes": ["Local fields, which are strong in a molecule or a molecular ion, would lower the index most along its bonds, and can halve the birefringence. If p, d or f levels of Sb form a band edge, spin–orbit coupling mixes them, which can brighten a weak or forbidden transition, though not one that parity forbids, and can shrink the spread between polarisations."], "caution": "Some of these results are doubtful; see the notes after them.", "values": {"refractive_index_at_long_wavelengths": 2.89, "electronic_permittivity": 8.57, "refractive_index_at_589_nm": 3.2, "refractive_index_at_589_nm_by_polarisation": {"across c": 2.84, "along c": 3.93}, "birefringence_at_long_wavelengths": 1.051, "birefringence_at_589_nm": 1.095, "abbe_number": null, "onset_of_direct_absorption_at_1_per_μm_eV": 1.79, "onset_above_band_gap_eV": 1.42, "onset_of_direct_absorption_at_10_per_μm_eV": 1.91, "direct_absorption_at_589_nm_per_μm": 24, "efficiency_of_an_ideal_solar_cell_0.5_μm_thick_by_direct_absorption_percent": 2.7}, "structure": {"cell": {"a": 8.464, "c": 6.338}, "sites": [["Sr", "3f", 0.33, 0, 0], ["Sr", "3g", 0.6367, 0, 0.5], ["Sb", "2e", 0, 0, 0.2763], ["As", "4h", "1/3", "2/3", 0.2057]], "relaxed_in": "r²SCAN+rVV10", "starting_structure": "a calculated one from the Open Quantum Materials Database"}, "ground_state": {"method": "r²SCAN+rVV10", "program": "dft", "energy_above_hull_meV_per_atom": 21, "magnetic_order": "none"}, "notes_on_the_results": {"notes": ["Every transition is moved up by 0.35 eV, which makes the least direct gap 1.29 eV, as in HSE06. The band gap in HSE06 is 0.37 eV, and without phonons nothing is absorbed between the two.", "The transition across r²SCAN+rVV10's least direct gap, at A, is weak: its Kane energy 2|p|²/m is 0.33 eV, as a mean over polarisations (0.49 across c and 0.00 along c). That is summed over the 2 transitions within about 0.03 eV of the lowest. The first transition at that point whose mean Kane energy is 1 eV or more lies 0.73 eV higher.", "Direct absorption that is under 1 per μm, but can still matter in a thick piece, begins at the least direct gap of 1.29 eV.", "Some polarisation reaches 1 per μm at 1.76 eV, and at 1.90 eV all of them do, a spread of 0.14 eV. By axis, it is first reached at 1.90 eV across c and 1.76 eV along c.", "Up to 8 eV, the mean ε₂, smoothed by 0.1 eV, has peaks of 10 at 2.0 eV, 8.5 at 3.1 eV and 9.4 at 5.3 eV.", "Light of 589 nm lies above the direct gap, so the index there is the real part of a complex one, which we haven't tested and which can change fast with the wavelength. The mean index doesn't rise from 656 nm to 486, where it is 4.20 and 3.19, so it has no Abbe number.", "The mean indices, the absorption, its onsets and the efficiency are from n and k averaged over the three principal polarisations, whose permittivities are the eigenvalues of the complex tensor. The electronic permittivity is the mean of those eigenvalues in the static limit, and so needn't be the mean index squared. At 589 nm the three polarisations have indices of 2.84, 2.84 and 3.93, and coefficients 4πk/λ of 2.5, 2.5 and 68 per μm. Where the polarisations differ much, a real film or powder can be far from their mean, depending on its grains' size and orientation.", "Sunlight (AM1.5G) offers 67.3 mA/cm² above the band gap of 0.37 eV, of which a film 500 nm thick on a mirror, with no reflection at its front, absorbs 26.6 by direct transitions. With only the radiative loss of a perfect absorber with that gap, a film's efficiency would be 2.7%. With so indirect a gap a real film also absorbs with a phonon's help, as silicon does, and could be far more efficient.", "Spin–orbit coupling, which is left out, narrows the least direct gap by 0.10 eV, and may move the onsets by as much. A solar cell's efficiency could be far from this one.", "The onsets share the error of HSE06's gap. In our tests on 27 semiconductors to which it gave under 1 eV, HSE06 missed the measured gap by 0.2 eV on average.", "The remaining notes are on the crystal's structure and ground state.", "In r²SCAN+rVV10, a gap as narrow as this crystal's is often half the real one, or less."]}, "run_times": {"this_property": ["HSE06 single point with band energies (12 atoms, 80 k-points, bands at 3 k-points): 62 s on 16 vCPUs (AMD EPYC).", "r²SCAN+rVV10 single point with independent-particle optics (12 atoms, 175 k-points, 173 bands, k·p interpolation between the k-points): 2.8 min on 4 vCPUs (AMD EPYC).", "r²SCAN+rVV10 single point with independent-particle optics (12 atoms, 175 k-points, 1 k-point for the optics, 50 empty bands): 63 s on 4 vCPUs (AMD EPYC).", "Together these used 32 vCPU-minutes."]}}